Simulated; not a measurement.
{"formula": "Sr2Pd4InSb3", "space_group": "P-4m2", "property": "Mössbauer parameters", "of": {"nucleus": "121Sb"}, "method": {"name": "r²SCAN", "program": "dft", "known_error": "In our tests its isomer shifts missed 16 measured ones by 0.5 mm/s on average, and its quadrupole couplings missed 83 measured ones of various elements, three of them Sb's, by 10% in the median."}, "notes": ["The parameters are for atoms at rest. Velocities are for the γ ray of 37.13 keV. The coupling is eQVzz, for the ground level's tabulated quadrupole moment Q of −543 mb (Stone, IAEA, INDC(NDS)-0833, 2021). A site's number counts its element's sites in the structure's order.", "The isomer shift is against InSb, from the density at the nucleus by a straight line that is fitted to the measured shifts of 16 sites. In our tests that line put InSb itself at +0.47 mm/s, and not at zero. How well it ranks similar crystals hasn't been tested.", "Spin–orbit coupling is left out, which can move the gradients at and beside In and Sb. In our tests it moved some heavy elements' by next to nothing, and Bi's in Bi₂Se₃ by over half."], "caution": "Some of these results are doubtful; see the notes after them.", "values": {"sites": {"Sb1": {"isomer_shift_mm_per_s": 0.63, "quadrupole_coupling_mm_per_s": 5.63, "Vzz_1e21_V_per_m2": -12.8, "asymmetry": 0, "Vzz_axis": "along c"}, "Sb2": {"isomer_shift_mm_per_s": 1.35, "quadrupole_coupling_mm_per_s": -1.45, "Vzz_1e21_V_per_m2": 3.32, "asymmetry": 0.45, "Vzz_axis": "along c (towards a neighbouring Pd)"}}, "mean_isomer_shift_mm_per_s": 1.11}, "structure": {"cell": {"a": 4.606, "c": 10.932}, "sites": [["Sr", "2g", 0, 0.5, 0.2407], ["Pd", "1a", 0, 0, 0], ["Pd", "1b", 0.5, 0.5, 0], ["Pd", "2g", 0, 0.5, 0.6317], ["In", "1c", 0.5, 0.5, 0.5], ["Sb", "1d", 0, 0, 0.5], ["Sb", "2g", 0, 0.5, 0.873]], "relaxed_in": "r²SCAN", "starting_structure": "a calculated one from the Alexandria database"}, "ground_state": {"method": "r²SCAN", "program": "dft", "energy_above_hull_meV_per_atom": 5, "magnetic_order": "none"}, "notes_on_the_results": {"notes": ["At Sb2, a coarser mesh of k-points changes the quadrupole coupling by 0.11 mm/s.", "By Löwdin's projections, Sb1's valence shell holds 1.51 s and 3.42 p electrons, of which the p orbital along the axis of Vzz holds 1.25 electrons, and the two across it 1.08 each on average; Sb2's valence shell holds 1.50 s and 3.55 p electrons, of which the p orbital along the axis of Vzz holds 1.14 electrons, and the two across it 1.20 each on average. These counts move charge from anions to cations, so they compare only between sites with like neighbours, and to about 0.03 electron. In our tests an imbalance of under 0.2 electron followed the gradient poorly. In a few test crystals an s electron was worth about −19 mm/s of shift, and a p electron +1."]}, "run_times": {"this_property": ["r²SCAN single point with electric field gradients (10 atoms, 1,620 k-points): 29 s on 16 vCPUs (AMD EPYC).", "r²SCAN single point with electric field gradients (10 atoms, 784 k-points): 54 s on 4 vCPUs (AMD EPYC).", "r²SCAN single point (10 atoms, 384 k-points): 46 s on 4 vCPUs (AMD EPYC).", "Together these used 14 vCPU-minutes."]}}